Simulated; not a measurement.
{"formula": "C11H10ClCuN3O2", "space_group": "P-1", "property": "band gap", "method": {"name": "HSE06, without phonons or spin–orbit coupling", "program": "dft", "known_error": "In our tests on nine magnetic oxides of copper, HSE06's gap was always wider than the measured one, by 1.4 eV on average."}, "notes": ["Excitations within a partly filled d shell can absorb light far below this gap.", "Coordinates of k are in the reciprocal axes of the conventional cell.", "The remaining notes are on the crystal's structure and ground state.", "r²SCAN binds monovalent Cu in oxides too weakly against divalent Cu and the metal, by about 0.1 eV for each Cu atom in our test against measurement. So it makes Cu₂O unstable against CuO and Cu, though the real one is stable. r²SCAN binds monovalent Cu in halides too weakly against divalent Cu and the metal, by 0.3 to 0.5 eV for each Cu atom in our tests against measurement. So it makes the real CuCl, CuBr and CuI unstable, and halides with less Cu too stable.", "r²SCAN+rVV10 can choose the wrong magnetic order, or give one to a crystal that really has none."], "caution": "The crystal's structure or ground state is in some doubt; see the notes after the results.", "structure": {"cell": {"a": 6.991, "b": 8.94, "c": 9.655, "alpha": 72.07, "beta": 82.18, "gamma": 74.12}, "sites": [["Cu", "2i", 0.1464, 0.1932, 0.2803], ["C", "2i", 0.0105, 0.2875, 0.538], ["C", "2i", 0.0132, 0.7147, 0.3178], ["C", "2i", 0.0825, 0.1451, 0.7845], ["C", "2i", 0.0936, 0.6385, 0.8917], ["C", "2i", 0.1979, 0.0161, 0.7384], ["C", "2i", 0.2165, 0.0274, 0.5889], ["C", "2i", 0.356, 0.9343, 0.1653], ["C", "2i", 0.3766, 0.8639, 0.4157], ["C", "2i", 0.4595, 0.3303, 0.7143], ["C", "2i", 0.4692, 0.7849, 0.1569], ["C", "2i", 0.4949, 0.709, 0.4151], ["O", "2i", 0.0445, 0.2513, 0.075], ["O", "2i", 0.1016, 0.6223, 0.7652], ["N", "2i", 0.1228, 0.1614, 0.4908], ["N", "2i", 0.3093, 0.9748, 0.2919], ["N", "2i", 0.3346, 0.8963, 0.5479], ["H", "2i", 0.0609, 0.6085, 0.5467], ["H", "2i", 0.0658, 0.1404, 0.8988], ["H", "2i", 0.1056, 0.6108, 0.2853], ["H", "2i", 0.2038, 0.5584, 0.9704], ["H", "2i", 0.277, 0.9056, 0.8132], ["H", "2i", 0.2974, 0.0294, 0.0698], ["H", "2i", 0.3678, 0.4485, 0.7175], ["H", "2i", 0.4065, 0.805, 0.6326], ["H", "2i", 0.4516, 0.375, 0.4821], ["H", "2i", 0.5016, 0.7573, 0.0531], ["Cl", "2i", 0.3958, 0.3556, 0.2021]], "relaxed_in": "r²SCAN+rVV10", "starting_structure": "a measured one from the Crystallography Open Database"}, "values": {"band_gap_eV": 3.03, "gap_type": "direct", "valence_top_at": "zone-boundary point k = (0.5, 0.5, 0)", "conduction_bottom_at": "zone-boundary point k = (0.5, 0.5, 0)", "least_direct_gap_eV": 3.03, "sizes_of_the_largest_moments_within_atomic_spheres_μB": {"Cu": 0.73}}, "ground_state": {"method": "r²SCAN+rVV10", "program": "dft", "energy_above_hull_meV_per_atom": 224, "band_gap_eV": 1.34, "magnetic_order": "ferromagnetic", "kind_of_order_is_decided_in_this_method": false}, "notes_on_the_results": {"notes": ["Both edges belong to the minority spin.", "The conduction bands are as low at the zone-boundary point k = (0.5, 0, 0.5), to within 0.01 eV.", "The remaining notes are on the crystal's structure and ground state.", "Its volume ends 7% smaller than in the measured structure from which it began. The calculation leaves out thermal and zero-point expansion.", "The magnetic order is undecided, since the lowest states are too close to rank with confidence.", "The gap depends on the order: in r²SCAN+rVV10 and on the same k-points, another state, with opposed spins and no net moment, has a gap that is 0.07 eV wider."]}, "run_times": {"this_property": ["HSE06 single point with band energies (56 atoms, 12 k-points, bands at 6 k-points, spin-polarised): 53 s on 16 vCPUs (AMD EPYC)."]}}